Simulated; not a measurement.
{"material": "amorphous SiO₂/largely crystalline HfO₂ with an oxide layer of 50% Dy and 50% Ti", "family": "dipole layers between amorphous silica and largely crystalline hafnia", "design": {"dopant": "Dy", "codopant": "Ti", "share": 50}, "added_cations_1e14_per_cm2": {"Dy": 3.63, "Ti": 3.63}, "method": "Learned potentials made this structure. NEP89 quenched the two films, and PET-MAD relaxed them, and then, with every mass set to 25 u, melted the middle of the stack at 5000 K, held it at 3200 K for 4.5 ps, cooled it to 1400 K in 9 ps and then to 100 K, and relaxed it. r²SCAN in our DFT code at 500 eV (PAW, Γ point, dipole correction) then relaxed it for up to 12 steps, towards 0.12 eV/Å. Atoms tagged 0 stayed where the potentials put them, and those tagged 2 moved as one body. The undoped stacks' and crystalline oxides' values were calculated beforehand in our DFT code, with the same PAW files. A threshold shift is the vacuum step of a blank, which is the same stack with a layer of HfO₂, less this stack's. The learned potential is poor for open 4f shells, so it melted Y in place of Dy, and only the DFT relaxation tells the two apart. There Dy is trivalent, with its 4f electrons held in the core, so their levels are left out of the gap.", "check_against_measurements": "This method missed its check: for six elements, differences between mean shifts were 0.32 V off, where 0.25 was allowed and predicting no change gives 0.44. That supports a large change's direction, and not its size. The other quantities are unchecked. Measured with Dy alone, in other stacks: about −0.25 V from a 1 nm cap, of which an unknown share reached the interface (Van Elshocht et al., Journal of Vacuum Science and Technology B 27, 209, 2009). Measured with Ti alone, in other stacks: about +0.25 V for 1 nm of its oxide (Maeng et al., Applied Physics Letters 96, 082905, 2010).", "limits": "There is no silicon channel, gate metal or fixed charge, and the layer was put at the interface by hand. The potentials have no explicit long-range electrostatics. PET-MAD's energies favour large dipoles more than r²SCAN's do, so it probably exaggerates differences between layers. The slab's free faces can set its gap. The melt's height is fixed by an assumed volume for each oxide, which the added thickness mostly repeats.", "note": "This is one small glass. Its step scatters from glass to glass by 0.6 to 1.2 V, depending on the layer, so only the mean of many is a prediction. A state's shares are as our DFT code divides it among the atoms, and another division would give other shares.", "caution": "Some of these results are doubtful; see the notes after them.", "zero_of_the_shifts": "The blank only adds HfO₂ to HfO₂, which should shift nothing, yet its vacuum step lies 0.26 ± 0.05 V from that of the stack with no layer, for an unknown cause. So the zero of these shifts is unsure by about that much, and those from the blank were mostly more negative than the measured ones. This layer's mean shift is negative from the blank and positive from the stack with no layer, so the calculation doesn't show which way it moves a threshold.", "threshold_shift_of_all_cells_V": {"mean": -0.219, "standard_error": 0.068, "cells": 127, "mean_from_the_stack_with_no_layer": 0.053}, "r2SCAN": {"vacuum_step_hafnia_less_silica_eV": -1.761, "slab_gap_eV": 3.644, "highest_filled_state_shares": {"O": 0.95, "Si": 0.04, "Hf": 0.0, "Dy": 0.01, "Ti": 0.01}, "lowest_empty_state_shares": {"O": 0.2, "Si": 0.0, "Hf": 0.04, "Dy": 0.0, "Ti": 0.75}, "threshold_shift_V": 0.169, "largest_force_left_eV_per_angstrom": 0.068, "dopants": {"Dy": {"effective_coordination_number": 4.55, "oxygen_bond_angstrom": 2.236, "share_of_its_oxygens_on_Si": 0.24, "share_of_its_oxygens_on_Hf": 0.71}, "Ti": {"effective_coordination_number": 4.45, "oxygen_bond_angstrom": 1.881, "share_of_its_oxygens_on_Si": 0.26, "share_of_its_oxygens_on_Hf": 0.68}}, "Si_O_Si_bridges": 43, "oxygens_on_one_Si": 10, "O_O_bonds": 0}, "structure_from_the_learned_potentials": {"cell_angstrom": [10.5, 10.5, 29.0], "elements": "O O O Si O Si O Si O O O Si Si O Si O Si O O Si O O O Si Si O O O Si Si O Si O Si O Si O Si O Si O O Si O Si O O O O Si O O O O O O O O O O Si O Si O Si O O O O O Si O O O O O Hf O Hf Hf Hf Hf O O O O Hf O O Hf O O Hf O O Hf O O Hf O O O Hf O O O O Hf O Hf Hf O O O Hf O Hf O Hf O Hf O O Hf O O O O O O O O O O Hf Hf O Hf O Hf O O Hf O Dy O O O Ti O O O Ti Dy Dy O O O O Ti O O O Ti O Dy", "tags": "0001011001011100000101101101110001101010100110110100101011000011010100011111211122112121222222122211211121212212221112121112222121121121221221121111111111111111111111", "positions_angstrom": [[5.747, 2.725, 7.662], [1.735, 3.892, 5.694], [0.318, 4.396, 7.84], [6.391, 2.944, 9.154], [6.294, 5.914, 7.522], [4.923, 3.94, 11.721], [1.935, 3.817, 9.729], [0.259, 4.372, 6.213], [9.318, 0.576, 5.432], [9.663, 4.769, 13.046], [5.131, 6.697, 5.426], [9.82, 8.634, 11.436], [0.818, 4.891, 9.285], [2.836, 1.652, 11.161], [8.843, 1.992, 6.092], [10.344, 5.91, 5.809], [7.461, 5.685, 8.624], [9.013, 8.357, 6.072], [1.593, 8.544, 7.796], [6.955, 8.124, 10.527], [6.5, 4.325, 5.471], [5.775, 8.935, 9.716], [10.207, 9.535, 12.745], [5.953, 2.95, 6.073], [1.61, 8.005, 9.338], [6.396, 7.984, 12.054], [3.918, 0.04, 8.659], [10.123, 4.802, 10.382], [9.959, 3.887, 11.727], [4.316, 8.968, 8.993], [9.634, 3.344, 5.602], [9.035, 6.769, 6.274], [1.346, 0.962, 8.464], [2.254, 3.133, 11.169], [3.329, 4.184, 11.834], [6.416, 5.857, 5.893], [0.512, 8.675, 10.315], [2.049, 9.017, 6.313], [7.091, 1.656, 9.823], [10.226, 0.905, 8.495], [7.138, 6.623, 9.907], [4.352, 7.884, 7.765], [3.193, 3.701, 6.422], [1.419, 6.402, 9.267], [4.883, 2.64, 14.324], [0.735, 9.336, 5.456], [3.086, 8.442, 9.961], [4.358, 4.097, 14.928], [9.304, 1.963, 7.661], [8.293, 1.418, 10.943], [8.743, 6.346, 7.846], [9.842, 10.011, 7.768], [0.561, 0.889, 14.935], [4.4, 3.028, 5.508], [9.683, 7.115, 11.987], [3.531, 5.275, 6.903], [5.3, 3.558, 10.192], [5.705, 5.237, 12.296], [7.236, 1.981, 5.757], [2.794, 10.474, 6.421], [9.833, 9.723, 6.168], [7.792, 6.409, 5.318], [9.465, 6.333, 13.379], [7.748, 0.599, 12.22], [3.943, 6.858, 6.529], [9.621, 0.933, 10.031], [7.516, 4.09, 8.941], [2.988, 7.026, 15.66], [2.828, 7.73, 5.715], [3.059, 2.506, 7.544], [2.815, 0.906, 7.773], [8.398, 8.873, 10.62], [3.618, 2.728, 17.877], [3.003, 10.305, 16.589], [9.936, 7.041, 17.598], [5.473, 0.368, 19.065], [0.464, 5.629, 23.251], [2.157, 2.758, 20.051], [0.605, 1.286, 19.538], [9.205, 8.994, 17.352], [2.215, 8.294, 22.146], [7.463, 5.63, 23.251], [2.269, 9.398, 14.106], [2.454, 0.3, 19.325], [7.465, 6.882, 21.668], [5.771, 8.184, 19.987], [9.213, 8.293, 22.149], [5.208, 7.09, 14.692], [7.462, 4.158, 21.863], [5.71, 3.042, 22.153], [0.463, 9.408, 21.864], [9.212, 4.482, 23.678], [7.465, 0.378, 23.257], [7.461, 1.631, 21.676], [5.754, 9.6, 16.28], [0.464, 0.377, 23.258], [5.718, 9.73, 23.679], [2.213, 4.48, 23.681], [2.139, 4.209, 18.444], [0.152, 10.02, 18.568], [7.466, 9.411, 21.86], [7.887, 10.356, 18.349], [5.94, 4.305, 18.286], [2.419, 5.539, 19.927], [5.708, 1.674, 23.63], [5.578, 5.709, 19.671], [2.212, 6.922, 23.619], [0.523, 6.755, 19.534], [5.713, 6.925, 23.621], [3.962, 5.63, 23.249], [3.953, 1.622, 19.528], [3.96, 4.156, 21.861], [9.211, 9.729, 23.682], [9.215, 1.672, 23.63], [1.028, 6.657, 16.187], [9.224, 7.773, 20.027], [3.969, 8.908, 15.284], [2.211, 1.67, 23.632], [7.378, 6.898, 19.555], [5.711, 4.484, 23.675], [2.106, 9.212, 18.046], [5.672, 2.832, 19.969], [6.1, 1.878, 15.013], [2.211, 3.039, 22.156], [0.463, 6.881, 21.666], [3.964, 6.882, 21.666], [2.216, 9.728, 23.677], [3.471, 1.776, 14.338], [9.216, 6.923, 23.623], [3.899, 5.324, 17.764], [2.185, 8.207, 20.068], [0.463, 1.63, 21.674], [0.18, 4.84, 19.152], [1.905, 7.133, 18.024], [9.211, 3.042, 22.155], [3.873, 6.87, 19.443], [3.96, 1.631, 21.674], [5.716, 8.294, 22.147], [7.337, 7.98, 17.833], [3.966, 0.377, 23.257], [3.968, 9.41, 21.863], [9.236, 2.277, 19.77], [7.308, 1.439, 19.397], [0.463, 4.157, 21.864], [3.276, 0.266, 12.704], [6.109, 5.269, 16.545], [5.276, 2.71, 12.728], [0.868, 3.143, 12.032], [0.312, 9.708, 14.564], [0.747, 8.854, 16.348], [10.484, 6.87, 14.502], [4.935, 9.816, 13.751], [5.94, 9.276, 18.027], [2.178, 1.758, 16.087], [9.337, 3.755, 17.939], [0.748, 2.388, 17.871], [8.906, 9.624, 15.461], [7.805, 5.106, 18.745], [7.936, 6.505, 13.911], [4.496, 5.648, 15.878], [1.232, 4.685, 16.632], [4.166, 8.406, 17.996], [8.731, 2.886, 11.518], [6.272, 6.653, 13.257], [7.293, 2.728, 17.904], [7.006, 0.089, 14.233]]}, "structure_after_r2SCAN": {"cell_angstrom": [10.5, 10.5, 29.0], "elements": "O O O Si O Si O Si O O O Si Si O Si O Si O O Si O O O Si Si O O O Si Si O Si O Si O Si O Si O Si O O Si O Si O O O O Si O O O O O O O O O O Si O Si O Si O O O O O Si O O O O O Hf O Hf Hf Hf Hf O O O O Hf O O Hf O O Hf O O Hf O O Hf O O O Hf O O O O Hf O Hf Hf O O O Hf O Hf O Hf O Hf O O Hf O O O O O O O O O O Hf Hf O Hf O Hf O O Hf O Dy O O O Ti O O O Ti Dy Dy O O O O Ti O O O Ti O Dy", "tags": "0001011001011100000101101101110001101010100110110100101011000011010100011111211122112121222222122211211121212212221112121112222121121121221221121111111111111111111111", "positions_angstrom": [[5.747, 2.725, 7.662], [1.735, 3.892, 5.694], [0.318, 4.396, 7.84], [6.383, 2.954, 9.13], [6.294, 5.914, 7.522], [4.882, 3.915, 11.591], [1.988, 3.756, 9.674], [0.259, 4.372, 6.213], [9.318, 0.576, 5.432], [9.863, 4.714, 12.942], [5.131, 6.697, 5.426], [9.72, 8.548, 11.191], [0.876, 4.837, 9.27], [2.869, 1.496, 10.92], [8.843, 1.992, 6.092], [10.344, 5.91, 5.809], [7.461, 5.685, 8.624], [9.013, 8.357, 6.072], [1.593, 8.544, 7.796], [6.962, 8.134, 10.454], [6.5, 4.325, 5.471], [5.726, 8.935, 9.745], [10.064, 9.436, 12.482], [5.953, 2.95, 6.073], [1.635, 7.949, 9.299], [6.638, 8.049, 12.051], [3.918, 0.04, 8.659], [10.169, 4.699, 10.338], [10.012, 3.748, 11.654], [4.309, 8.976, 8.969], [9.634, 3.344, 5.602], [9.035, 6.769, 6.274], [1.346, 0.962, 8.464], [2.275, 2.955, 11.062], [3.289, 4.001, 11.819], [6.416, 5.857, 5.893], [0.514, 8.618, 10.217], [2.049, 9.017, 6.313], [7.072, 1.663, 9.785], [10.226, 0.905, 8.495], [7.078, 6.61, 9.894], [4.352, 7.884, 7.765], [3.193, 3.701, 6.422], [1.503, 6.345, 9.266], [4.802, 2.303, 13.952], [0.735, 9.336, 5.456], [3.078, 8.472, 9.974], [4.088, 3.644, 14.669], [9.304, 1.963, 7.661], [8.272, 1.39, 10.888], [8.743, 6.346, 7.846], [9.842, 10.011, 7.768], [0.486, 0.638, 14.624], [4.4, 3.028, 5.508], [9.463, 7.014, 11.676], [3.531, 5.275, 6.903], [5.217, 3.588, 10.051], [5.561, 5.303, 12.074], [7.236, 1.981, 5.757], [2.794, 10.474, 6.421], [9.833, 9.723, 6.168], [7.792, 6.409, 5.318], [9.432, 6.258, 13.098], [7.718, 0.468, 12.063], [3.943, 6.858, 6.529], [9.628, 0.938, 10.015], [7.516, 4.09, 8.941], [2.896, 6.686, 15.109], [2.828, 7.73, 5.715], [3.059, 2.506, 7.544], [2.815, 0.906, 7.773], [8.389, 8.88, 10.296], [3.545, 2.434, 17.347], [2.954, 10.076, 16.149], [9.879, 6.702, 17.108], [5.425, 0.093, 18.544], [0.42, 5.341, 22.694], [2.118, 2.493, 19.513], [0.544, 1.032, 19.006], [9.156, 8.685, 16.963], [2.171, 8.006, 21.589], [7.419, 5.342, 22.694], [2.144, 9.112, 13.73], [2.396, 0.029, 18.872], [7.42, 6.594, 21.11], [5.716, 7.894, 19.426], [9.169, 8.005, 21.592], [5.201, 6.891, 14.462], [7.418, 3.87, 21.306], [5.666, 2.754, 21.596], [0.418, 9.12, 21.306], [9.168, 4.194, 23.121], [7.421, 0.089, 22.7], [7.417, 1.343, 21.118], [5.698, 9.33, 15.827], [0.419, 0.088, 22.7], [5.674, 9.442, 23.121], [2.169, 4.192, 23.123], [2.06, 3.901, 17.918], [0.082, 9.753, 18.149], [7.422, 9.123, 21.303], [7.812, 10.028, 17.908], [5.944, 3.984, 17.729], [2.354, 5.249, 19.383], [5.664, 1.386, 23.072], [5.536, 5.422, 19.079], [2.168, 6.634, 23.061], [0.467, 6.431, 18.998], [5.669, 6.637, 23.064], [3.918, 5.342, 22.692], [3.905, 1.333, 18.979], [3.916, 3.868, 21.304], [9.167, 9.44, 23.124], [9.171, 1.384, 23.072], [0.969, 6.397, 15.709], [9.168, 7.498, 19.465], [3.873, 8.618, 14.897], [2.167, 1.382, 23.074], [7.326, 6.583, 19.004], [5.667, 4.196, 23.118], [2.046, 8.968, 17.59], [5.632, 2.558, 19.405], [5.939, 1.498, 14.716], [2.167, 2.751, 21.599], [0.419, 6.593, 21.108], [3.92, 6.594, 21.108], [2.172, 9.44, 23.119], [3.442, 1.398, 13.736], [9.172, 6.635, 23.066], [3.812, 5.028, 17.236], [2.158, 7.912, 19.528], [0.419, 1.342, 21.117], [0.112, 4.519, 18.652], [1.854, 6.856, 17.504], [9.167, 2.754, 21.598], [3.812, 6.573, 18.886], [3.916, 1.343, 21.116], [5.672, 8.006, 21.59], [7.282, 7.67, 17.31], [3.921, 0.089, 22.699], [3.924, 9.122, 21.305], [9.187, 2.017, 19.23], [7.276, 1.172, 18.859], [0.419, 3.868, 21.306], [3.126, -0.213, 12.19], [6.022, 4.884, 15.961], [5.447, 2.73, 12.522], [0.869, 2.907, 11.889], [0.228, 9.459, 14.245], [0.698, 8.595, 15.993], [10.445, 7.003, 14.088], [4.78, 9.481, 13.337], [5.901, 8.988, 17.564], [2.204, 1.538, 15.537], [9.335, 3.505, 17.311], [0.722, 2.115, 17.339], [8.822, 9.352, 15.118], [7.774, 4.812, 18.169], [7.942, 6.218, 13.74], [4.358, 5.301, 15.425], [1.068, 4.42, 16.14], [4.098, 8.098, 17.426], [8.706, 2.835, 11.53], [6.308, 6.578, 13.085], [7.293, 2.426, 17.343], [6.888, -0.269, 13.925]]}, "notes_on_the_results": {"known_limit": "Where our DFT code holds a lanthanide's 4f shell in the core, it uses pslibrary's PAW files with an added f projector. That projector was set by agreement with VASP, so a repeat in VASP isn't wholly independent. "}, "run_times": ["melt and quench of 2 cells with the learned potential PET-MAD, 64 runs (166 atoms): 2,446 to 5,198 s each on 4 vCPUs (AMD EPYC, Intel Xeon).", "r²SCAN relaxation in our DFT code, 127 runs (166 atoms): 114 to 1,018 s each on 16 vCPUs (AMD EPYC, Intel Xeon).", "HSE06 single point in our DFT code, 4 runs (166 atoms): 541 to 1,932 s each on 16 vCPUs (AMD EPYC, Intel Xeon)."]}